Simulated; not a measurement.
{"formula": "Sc2TiIr5B2", "space_group": "P4/mbm", "property": "Mössbauer parameters", "of": {"nucleus": "193Ir"}, "method": {"name": "r²SCAN", "program": "dft", "known_error": "These runs use's own PAW data, which differ from the ground state's."}, "notes": ["Spin–orbit coupling is left out, which can move the gradients at and beside Ir. In our tests it moved some heavy elements' by next to nothing, and Bi's in Bi₂Se₃ by over half."], "values": {"sites": {"Ir1": {"isomer_shift_mm_per_s": 0.42, "quadrupole_splitting_mm_per_s": 2.76, "Vzz_1e21_V_per_m2": 16.4, "asymmetry": 0.75, "Vzz_axis": "along c"}, "Ir2": {"isomer_shift_mm_per_s": 0.38, "quadrupole_splitting_mm_per_s": 2.6, "Vzz_1e21_V_per_m2": 16.4, "asymmetry": 0.4, "Vzz_axis": "along c"}}, "mean_isomer_shift_mm_per_s": 0.39}, "structure": {"cell": {"a": 9.325, "c": 3.13}, "sites": [["Sc", "4g", 0.1757, 0.6757, 0], ["Ti", "2a", 0, 0, 0], ["Ir", "2c", 0, 0.5, 0.5], ["Ir", "8j", 0.071, 0.2172, 0.5], ["B", "4g", 0.3786, 0.8786, 0]], "relaxed_in": "r²SCAN", "starting_structure": "a calculated one from the Materials Project"}, "ground_state": {"method": "r²SCAN", "program": "dft", "energy_above_hull_meV_per_atom": 0, "magnetic_order": "none"}, "notes_on_the_results": {"notes": ["The parameters are for atoms at rest. Velocities are for the γ ray of 73 keV. The splitting has the sign of eQVzz, for the ground level's tabulated quadrupole moment Q of +751 mb (Stone, IAEA, INDC(NDS)-0833, 2021). A site's number counts its element's sites in the structure's order.", "By Löwdin's projections in the DFT code, Ir1's d orbitals hold 7.89 electrons, and dxy + dx²−y² − (dxz + dyz)/2 − dz² is −0.01, with z along the axis of Vzz; Ir2's d orbitals hold 7.95 electrons, and dxy + dx²−y² − (dxz + dyz)/2 − dz² is +0.02, with z along the axis of Vzz. These counts move charge from anions to cations, so they compare only between sites with like neighbours, and to about 0.03 electron. A positive imbalance makes Vzz more positive, but uneven p orbitals, which aren't counted, often outweigh it.", "The isomer shift is against Ir metal, from the density at the nucleus by a straight line that is fitted to the measured shifts of 7 sites. So few sites make the known error itself unsure, and five of them are complex ions, which we calculated in salts of our own choice."]}, "run_times": {"this_property": ["r²SCAN single point with electric field gradients (20 atoms, 700 k-points): 3.1 min on 4 vCPUs (Intel Xeon).", "r²SCAN single point with electric field gradients on a coarser k-mesh as a check (20 atoms, 324 k-points): 84 s on 4 vCPUs (Intel Xeon).", "r²SCAN single point (20 atoms, 324 k-points): 55 s on 16 vCPUs (Intel Xeon).", "Together these used 33 vCPU-minutes."]}}